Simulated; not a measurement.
{"title": "Surface group's replacement, on amorphous Si₃N₄ with 4.3 NH₂ and 4.3 NH per nm²: HCOOH replaces a surface NH₂ with O₂CH, releasing NH₃", "sort": "surface group's replacement", "process": "Steps of this sort occur in a surface's treatment before or during atomic layer deposition. These molecules and this surface are one of many combinations that were calculated for comparison, and need not be a working process.", "equation": "NH₂* + HCOOH → O₂CH* + NH₃", "notation": "A star marks what is bound to the surface.", "surface": "amorphous Si₃N₄ with 4.3 NH₂ and 4.3 NH per nm²", "molecules": ["HCOOH, formic acid", "NH₃, ammonia"], "series": [{"series": "on several surfaces: HCOOH replaces a surface NH₂ with O₂CH, releasing NH₃", "what_changes": "the surface", "here": "amorphous Si₃N₄ with 4.3 NH₂ and 4.3 NH per nm²"}, {"series": "on amorphous Si₃N₄ with 4.3 NH₂ and 4.3 NH per nm²: HY replaces a surface NH₂ with Y, releasing NH₃", "what_changes": "the molecule HY", "here": "HCOOH"}], "method": {"slab": "The slab was cut from a glass that learned NEP potentials quenched from the melt, and that r²SCAN+rVV10 relaxed to zero stress. Its lower part is held, and the cut bonds there are capped with H. The learned PET-MAD-S 1.6 annealed both the glass and the slab's top, and r²SCAN+rVV10 then chose among several forms. This is one patch of 1.2 nm² of one glass, whose sites differ from each other and from other patches'. Its top has tetrahedra that share an edge, which may be unusually reactive. For this record DFT relaxed all but the 39 held atoms of the slab's 105 (Si₃₁N₄₆H₂₈), in a periodic cell of 10.73 by 10.87 Å at 87° (1.16 nm²) that is 25 Å high. Any DFT that went into making the slab beforehand, as for its lattice constants, was done in our DFT code, another plane-wave PAW code.", "dft": "Plane-wave PAW DFT in VASP 6.6.1, with a cutoff of 500 eV, the Γ point alone, Gaussian smearing of 0.01 eV and a dipole correction. Each gas is one molecule in a box, at the same cutoff. The PAW datasets are VASP's C_GW_new, H_GW, N_GW_new, O_GW_new and Si, whose projectors are applied in real space on slabs. Structures were converged on r²SCAN+rVV10's own forces, to 0.03 eV/Å unless a doubt says otherwise, by our optimiser, in which a learned potential only chooses the next point. Each energy is then a single point from a fresh start, with its total moment held at a whole number. Where a closed shell on a slab had orbitals that polarise easily, or a narrow gap, a start with opposed moments was tried too, and a triplet if that won, if the gap was narrow or, in r²SCAN+rVV10, if one atom had filled and empty levels close together. A molecule with a small gap was tried at other total moments. Other methods began from r²SCAN+rVV10's moments, and on a slab kept an open shell's total. The lowest state is given, and that search can miss a lower one. The values in HSE06-D3(BJ), rev-vdW-DF2 and RPBE are such single points on r²SCAN+rVV10's structures, and not those methods' own minima or saddles. RPBE has no dispersion term, so can put a state that dispersion binds, as it does a large adsorbed molecule, far too high. Short launches in RPBE start each run, seed its spins, and print the charges of r²SCAN+rVV10's orbitals, which they then hold still. Their energies and forces, of which VASP can warn, aren't used.", "search": "Paths were searched with the potential PET-MAD (PET-MAD-S 1.6, learned from r²SCAN without spin), with D3(BJ) added. From 6 choices of reacting atoms it relaxed 224 poses with the bonds half made, tried to climb from 33 of them to saddles, and drove the bonds from 20 other starts, and found 15 paths, repeats included. The choices were of these sorts: in place of an NH₂ bonded to one Si, with the molecule's hydrogen going straight to the NH₂; in place of an NH₂ bonded to one Si, with the acid's other oxygen binding. A second learned potential made 160 further searches for saddles and relaxed 200 poses of the adsorbed gas. 4 of the lowest paths were then tried in DFT. The record gives one that runs downhill from the gas if there is one, and otherwise the lowest, preferring those without side reactions. Each saddle has a negative curvature in DFT, and was followed down on both sides. A lower path, or another reaction altogether, may exist. Any barrier between the gas and the path's start wasn't searched for in DFT.", "zero_point_terms": "They are harmonic, from the vibrations of 12 atoms at and around the reacting bonds, with all the others held. Each is for r²SCAN+rVV10's own states, and needn't suit a method whose value is between others. DFT's are from central differences of 0.03 Å, which soften the turning of an X–H, so that a free H₂'s or HF's reads up to about 200i cm⁻¹. "}, "known_errors": ["This sort of step hasn't been checked against measurements. Where 17 of our saddles' energies from the gas were set against experiments, mostly for small molecules on silicon and metals, r²SCAN+rVV10 was off by 0.38 eV on average (70% of their mean size), and too low in 16. On the same structures the error was 0.30 eV (55%) in rev-vdW-DF2, 0.28 eV (51%) in RPBE. These checks, and any counts of repeated searches, are from calculations in our DFT code, another code. On our DFT code's structures for 81 cases, VASP's barriers and energies differed from that code's by a mean 0.016 eV in r²SCAN+rVV10 (1.4% of their mean size), by 0.009 eV or less in HSE06-D3(BJ) and RPBE (under 1%), and by 0.031 eV in rev-vdW-DF2 (3%). In the 38 quickest of 64 cases that were repeated whole, r²SCAN+rVV10's values differed by a median 0.013 eV (1%). But three of those searches ended with another path or site, and had values up to fourfold, or 1.5 eV, apart.", "In 97 random steps of this kind, searched with one potential, a second search with twice the tries found a path more than 0.1 eV lower, or one with no barrier, in 16, where barriers averaged 0.9 eV. Three slower ones hadn't ended, and neither search can find a mechanism that wasn't among its routes.", "In our DFT code, a finer k-mesh moved barriers and reaction energies by under 0.01 eV on average (under 1%), and by 0.17 eV at most.", "Energies are electronic ones, extrapolated to no smearing, with no zero-point, thermal or entropy terms and no spin–orbit coupling. They hold for this slab and coverage, and the slab's size wasn't varied for this case."], "reacting_bonds": {"site_and_mechanism": "in place of an NH₂ bonded to one Si, with the acid's other oxygen binding", "bonds_to_form": ["H109–N103", "Si71–O108"], "bonds_to_break": ["O106–H109"], "bonds_free_to_break_or_stay": ["Si71–N103"]}, "outcome": "Two saddles were found on the path.", "values": [{"quantity": "barrier", "definition": "The energy of saddle 2 less that of the adsorbed complex. It's the path's largest rise from a minimum to a later saddle. The path itself starts 0.15 eV above the latter, and no barrier between those two was calculated.", "eV": {"r²SCAN+rVV10": 0.94, "HSE06-D3(BJ)": 1.01, "rev-vdW-DF2": 0.92, "RPBE": 0.97}, "agreement": "The slab's 3 methods with dispersion span 0.09 eV, or 10% of r²SCAN+rVV10's value.", "zero_point_term_to_add_eV": {"r²SCAN+rVV10": 0.03}}, {"quantity": "saddle's energy from the gas", "definition": "The energy of saddle 2 less that of the reactants apart. It's negative where the saddle lies below the gas's level.", "eV": {"r²SCAN+rVV10": -0.07, "HSE06-D3(BJ)": 0.02, "rev-vdW-DF2": -0.02, "RPBE": 0.7}, "agreement": "The slab's 3 methods with dispersion lie on both sides of zero, and span 0.09 eV. RPBE, without dispersion, has the opposite sign to r²SCAN+rVV10.", "zero_point_term_to_add_eV": {"r²SCAN+rVV10": 0.03}}, {"quantity": "reverse barrier", "definition": "The energy of saddle 2 less that of the path's end. It's the largest such rise on the way back from the path's end.", "eV": {"r²SCAN+rVV10": 0.95, "HSE06-D3(BJ)": 1.04, "rev-vdW-DF2": 0.94, "RPBE": 1.19}, "agreement": "The slab's 3 methods with dispersion span 0.10 eV, or 11% of r²SCAN+rVV10's value.", "zero_point_term_to_add_eV": {"r²SCAN+rVV10": 0.0}}, {"quantity": "adsorption energy", "definition": "The energy of the adsorbed complex less that of the reactants apart. It's negative where the gas binds, before it reacts. Only places near the reacting sites were searched.", "eV": {"r²SCAN+rVV10": -1.02, "HSE06-D3(BJ)": -1.0, "rev-vdW-DF2": -0.94, "RPBE": -0.27}, "agreement": "The slab's 3 methods with dispersion agree on the sign, and span 0.08 eV, or 8% of r²SCAN+rVV10's value. RPBE, without dispersion, has the same sign as r²SCAN+rVV10.", "zero_point_term_to_add_eV": {"r²SCAN+rVV10": 0.0}}, {"quantity": "reaction energy", "definition": "The energy of the products apart less that of the reactants apart. It's negative where the step releases energy. The surface after was relaxed from this path's end, and may not be in its lowest form.", "eV": {"r²SCAN+rVV10": -0.51, "HSE06-D3(BJ)": -0.49, "rev-vdW-DF2": -0.47, "RPBE": -0.33}, "agreement": "The slab's 3 methods with dispersion agree on the sign, and span 0.04 eV, or 8% of r²SCAN+rVV10's value. RPBE, without dispersion, has the same sign as r²SCAN+rVV10.", "zero_point_term_to_add_eV": {"r²SCAN+rVV10": -0.05}}, {"quantity": "reaction energy to the lowest product found", "definition": "The same equation's energy, to the lowest product of a separate search over sites and conformers, which a learned potential proposed and DFT relaxed. No path to that product was calculated. This case's series take this value. Its route or site, before it relaxed: in place of an NH₂ bonded to one Si, with the molecule's hydrogen going straight to the NH₂. In it Si63 is bonded to O106, N53, N66 and N45; O106 is bonded to C107 and Si63.", "eV": {"r²SCAN+rVV10": -0.73, "HSE06-D3(BJ)": -0.67, "rev-vdW-DF2": -0.67, "RPBE": -0.46}, "agreement": "The slab's 3 methods with dispersion agree on the sign, and span 0.06 eV, or 8% of r²SCAN+rVV10's value. RPBE, without dispersion, has the same sign as r²SCAN+rVV10."}, {"quantity": "reaction energy before anything leaves", "definition": "The energy of the path's end less that of the reactants apart.", "eV": {"r²SCAN+rVV10": -1.02, "HSE06-D3(BJ)": -1.02, "rev-vdW-DF2": -0.96, "RPBE": -0.49}, "agreement": "The slab's 3 methods with dispersion agree on the sign, and span 0.06 eV, or 6% of r²SCAN+rVV10's value. RPBE, without dispersion, has the same sign as r²SCAN+rVV10.", "zero_point_term_to_add_eV": {"r²SCAN+rVV10": 0.02}}, {"quantity": "desorption energy of what leaves", "definition": "The energy of the products apart less that of the path's end. It includes the surface's relaxation afterwards, and no barrier to it was searched for.", "eV": {"r²SCAN+rVV10": 0.52, "HSE06-D3(BJ)": 0.53, "rev-vdW-DF2": 0.49, "RPBE": 0.16}, "agreement": "The slab's 3 methods with dispersion agree on the sign, and span 0.04 eV, or 8% of r²SCAN+rVV10's value. RPBE, without dispersion, has the same sign as r²SCAN+rVV10.", "zero_point_term_to_add_eV": {"r²SCAN+rVV10": -0.08}}], "rate_constants": {"about": "log₁₀ of rates in s⁻¹ over one saddle at one site, by harmonic transition-state theory. Each takes its method's energies, and r²SCAN+rVV10's quantum vibrations of the atoms that the zero-point terms cover, with those under 50 cm⁻¹ raised to that. The spread is that of the methods with dispersion. It isn't the whole error, since tunnelling, other paths, anharmonic motion and the other atoms' entropy are left out. None is given where a barrier is too low for the theory, or from a molecule that the method binds by under 3kT. They haven't been checked against measurements, and aren't rates of growth or etching.", "tables": [{"of": "From the gas over saddle 2. It's for a free site and an ideal gas at 1 Torr, and holds while adsorbed molecules mostly desorb again. None is given where they would mostly fill the site.", "rates": [{"celsius": 200, "log10_per_second": {"r²SCAN+rVV10": 1.3, "HSE06-D3(BJ)": 0.4, "rev-vdW-DF2": 0.8, "RPBE": -6.9}, "spread_in_decades": 0.9}, {"celsius": 300, "log10_per_second": {"r²SCAN+rVV10": 1.4, "HSE06-D3(BJ)": 0.6, "rev-vdW-DF2": 0.9, "RPBE": -5.4}, "spread_in_decades": 0.8}, {"celsius": 400, "log10_per_second": {"r²SCAN+rVV10": 1.4, "HSE06-D3(BJ)": 0.8, "rev-vdW-DF2": 1.0, "RPBE": -4.4}, "spread_in_decades": 0.6}]}, {"of": "From the adsorbed complex over saddle 2. The molecule can desorb instead, so this doesn't rank gases by how readily they react.", "rates": [{"celsius": 100, "log10_per_second": {"r²SCAN+rVV10": -0.4, "HSE06-D3(BJ)": -1.3, "rev-vdW-DF2": -0.1, "RPBE": -0.7}, "spread_in_decades": 1.2}, {"celsius": 200, "log10_per_second": {"r²SCAN+rVV10": 2.5, "HSE06-D3(BJ)": 1.7, "rev-vdW-DF2": 2.7, "RPBE": 2.2}, "spread_in_decades": 1.0}, {"celsius": 300, "log10_per_second": {"r²SCAN+rVV10": 4.3, "HSE06-D3(BJ)": 3.7, "rev-vdW-DF2": 4.5, "RPBE": 4.1}, "spread_in_decades": 0.8}, {"celsius": 400, "log10_per_second": {"r²SCAN+rVV10": 5.7, "HSE06-D3(BJ)": 5.1, "rev-vdW-DF2": 5.8, "RPBE": 5.5}, "spread_in_decades": 0.7}]}, {"of": "Backwards from the path's end over saddle 2. The molecule can desorb instead, so this doesn't rank gases by how readily they react.", "rates": [{"celsius": 100, "log10_per_second": {"r²SCAN+rVV10": -1.1, "HSE06-D3(BJ)": -2.4, "rev-vdW-DF2": -1.0, "RPBE": null}, "spread_in_decades": 1.4}, {"celsius": 200, "log10_per_second": {"r²SCAN+rVV10": 1.6, "HSE06-D3(BJ)": 0.6, "rev-vdW-DF2": 1.7, "RPBE": null}, "spread_in_decades": 1.1}, {"celsius": 300, "log10_per_second": {"r²SCAN+rVV10": 3.3, "HSE06-D3(BJ)": 2.5, "rev-vdW-DF2": 3.4, "RPBE": null}, "spread_in_decades": 0.9}, {"celsius": 400, "log10_per_second": {"r²SCAN+rVV10": 4.6, "HSE06-D3(BJ)": 3.9, "rev-vdW-DF2": 4.6, "RPBE": null}, "spread_in_decades": 0.7}]}]}, "notes": ["HSE06-D3(BJ)'s exact exchange is on VASP's coarser grid (PRECFOCK = Fast). "], "states": {"about": "All of these are r²SCAN+rVV10's, unless a key names another method. An atom's number is its place in the cell, and a bonded neighbour is any atom within about 1.3 times the sum of the covalent radii, which at a saddle can be a mere contact. Energies count from the surface before the step, with any arriving gas far away. An imaginary wavenumber is from DFT's curvature along a direction that the optimiser's model gave, so its size is roughly a lower limit. Stiff vibrations are the harmonic ones above 1300 cm⁻¹, of the atoms around the reacting bonds alone. A slab's gap and edges are those of the whole thin slab at its k-points, surface states and underside included, so they aren't the material's own. Where a molecule has no bound empty level, its LUMO is a state of its box. The dipole is the whole cell's, and is positive where its positive end is on top. Bader's charges are left out where their basins were doubtful, and on a slab with covalent bonds between like atoms, where their signs can mislead. Hirshfeld's are on another scale, and are usually several times smaller. ", "in_order": [{"state": "the surface before the step", "is": "a minimum", "lengths_Å": {"Si71–N103": 1.73}, "stiff_vibrations_per_cm": [1571, 3479, 3559], "bonded_neighbours_Å": {"Si71": "N66 1.73, N103 1.73, N70 1.79, N58 1.79", "N103": "H105 1.01, H104 1.01, Si71 1.73"}, "hirshfeld_charges_e": {"Si71": 0.47, "N103": -0.29}, "gap_eV": {"r²SCAN+rVV10": 3.74, "HSE06-D3(BJ)": 4.34}, "band_edges_from_the_vacuum_eV": {"r²SCAN+rVV10": {"highest_filled": -4.51, "lowest_empty": -0.78}, "HSE06-D3(BJ)": {"highest_filled": -5.17, "lowest_empty": -0.83}}, "dipole_e_Å": 0.49}, {"state": "the arriving gas", "is": "a molecule of CH₂O₂", "lengths_Å": {"O106–H109": 0.97}, "stiff_vibrations_per_cm": [1392, 1813, 3029, 3675], "bonded_neighbours_Å": {"O106": "H109 0.97, C107 1.34", "O108": "C107 1.20", "H109": "O106 0.97"}, "hirshfeld_charges_e": {"O106": -0.17, "O108": -0.26, "H109": 0.18}, "homo_lumo_gap_eV": {"r²SCAN+rVV10": 6.05, "HSE06-D3(BJ)": 7.46}}, {"state": "the adsorbed complex", "is": "a minimum off the path, the lowest that was found with the gas whole, which may lie at another site", "energy_eV": -1.02, "lengths_Å": {"O106–H109": 1.07, "H109–N97": 1.51, "O108–H101": 2.0}, "stiff_vibrations_per_cm": [1405, 1494, 1572, 1644, 2000, 2964, 3477, 3557], "bonded_neighbours_Å": {"N97": "H98 1.02, H99 1.02, Si63 1.78", "H101": "N100 1.02", "O106": "H109 1.07, C107 1.30", "O108": "C107 1.22", "H109": "O106 1.07"}, "hirshfeld_charges_e": {"N97": -0.23, "H101": 0.08, "O106": -0.18, "O108": -0.23, "H109": 0.1}, "gap_eV": {"r²SCAN+rVV10": 3.89, "HSE06-D3(BJ)": 4.59}, "dipole_e_Å": 0.29}, {"state": "the path's start", "is": "a minimum", "energy_eV": -0.86, "lengths_Å": {"H109–N103": 1.57, "Si71–O108": 3.95, "O106–H109": 1.05, "Si71–N103": 1.75}}, {"state": "saddle 1", "is": "a saddle", "energy_eV": -0.16, "lengths_Å": {"H109–N103": 1.07, "Si71–O108": 2.25, "O106–H109": 1.58, "Si71–N103": 1.85}, "angles_deg": {"O106–H109–N103": 165, "Si71–N103–H109": 112, "N103–Si71–O108": 81}, "bonded_neighbours_Å": {"Si71": "N66 1.74, N70 1.76, N103 1.85, N58 1.92, O108 2.25", "N103": "H105 1.02, H104 1.03, H109 1.07, Si71 1.85", "O106": "C107 1.24", "O108": "C107 1.27, Si71 2.25", "H109": "N103 1.07"}, "hirshfeld_charges_e": {"Si71": 0.51, "N103": -0.15, "O106": -0.28, "O108": -0.24, "H109": 0.09}, "gap_eV": {"r²SCAN+rVV10": 3.84, "HSE06-D3(BJ)": 4.54}, "dipole_e_Å": 0.04}, {"state": "intermediate 1", "is": "a minimum", "energy_eV": -0.34, "lengths_Å": {"H109–N103": 1.02, "Si71–O108": 1.79, "O106–H109": 1.86, "Si71–N103": 1.99}}, {"state": "saddle 2", "is": "a saddle", "energy_eV": -0.07, "lengths_Å": {"H109–N103": 1.01, "Si71–O108": 1.68, "O106–H109": 2.18, "Si71–N103": 2.76}, "angles_deg": {"O106–H109–N103": 127, "Si71–N103–H109": 116, "N103–Si71–O108": 72}, "stiff_vibrations_per_cm": [1414, 1605, 1681, 1745, 2968, 3402, 3521, 3566], "bonded_neighbours_Å": {"Si71": "O108 1.68, N66 1.77, N70 1.78, N58 1.81", "N103": "H109 1.01, H104 1.02, H105 1.02", "O106": "C107 1.21", "O108": "C107 1.31, Si71 1.68", "H109": "N103 1.01"}, "hirshfeld_charges_e": {"Si71": 0.52, "N103": -0.26, "O106": -0.24, "O108": -0.18, "H109": 0.08}, "gap_eV": {"r²SCAN+rVV10": 3.86, "HSE06-D3(BJ)": 4.58}, "dipole_e_Å": 0.17}, {"state": "the path's end", "is": "a minimum", "energy_eV": -1.02, "lengths_Å": {"H109–N103": 1.02, "Si71–O108": 1.68, "O106–H109": 2.45, "Si71–N103": 4.09}, "stiff_vibrations_per_cm": [1393, 1656, 1675, 1786, 2989, 3361, 3475, 3529], "bonded_neighbours_Å": {"Si71": "O108 1.68, N66 1.73, N70 1.76, N58 1.78", "N103": "H105 1.02, H109 1.02, H104 1.02", "O106": "C107 1.20", "O108": "C107 1.34, Si71 1.68", "H109": "N103 1.02"}, "hirshfeld_charges_e": {"Si71": 0.5, "N103": -0.25, "O106": -0.26, "O108": -0.17, "H109": 0.09}, "gap_eV": {"r²SCAN+rVV10": 3.83, "HSE06-D3(BJ)": 4.58}, "dipole_e_Å": 0.0}, {"state": "the surface after the step", "is": "a minimum", "lengths_Å": {"Si71–O108": 1.67}, "stiff_vibrations_per_cm": [1429, 1782, 2973], "bonded_neighbours_Å": {"Si71": "O108 1.67, N66 1.72, N70 1.77, N58 1.78", "O106": "C107 1.20", "O108": "C107 1.35, Si71 1.67"}, "hirshfeld_charges_e": {"Si71": 0.49, "O106": -0.26, "O108": -0.19}, "gap_eV": {"r²SCAN+rVV10": 3.96, "HSE06-D3(BJ)": 4.74}, "band_edges_from_the_vacuum_eV": {"r²SCAN+rVV10": {"highest_filled": -5.47, "lowest_empty": -1.51}, "HSE06-D3(BJ)": {"highest_filled": -6.12, "lowest_empty": -1.39}}, "dipole_e_Å": -0.13}, {"state": "the leaving gas", "is": "a molecule of NH₃", "lengths_Å": {"H109–N103": 1.01}, "stiff_vibrations_per_cm": [1664, 1665, 3451, 3572, 3576], "bonded_neighbours_Å": {"N103": "H109 1.01, H104 1.01, H105 1.01", "H109": "N103 1.01"}, "hirshfeld_charges_e": {"N103": -0.3, "H109": 0.1}, "homo_lumo_gap_eV": {"r²SCAN+rVV10": 6.21, "HSE06-D3(BJ)": 6.75}}]}, "structures": {"about": "Positions in Å of the reacting groups and the atoms that hold them, with the vacuum along +z. The slab is periodic in its plane, so two bonded atoms may be printed a cell apart. The minima and saddles are r²SCAN+rVV10's.", "the path's start": "N58 -0.24 1.35 12.27; N66 2.22 2.69 12.56; N70 2.34 -0.03 13.31; Si71 1.30 1.39 13.22; N103 0.95 1.76 14.89; H104 0.20 1.20 15.28; H105 0.73 2.75 15.03; O106 3.01 1.44 16.49; C107 3.86 2.42 16.35; O108 3.77 3.37 15.58; H109 2.21 1.56 15.81; H110 4.72 2.31 17.04", "saddle 1": "N58 -0.24 1.37 12.28; N66 2.16 2.66 12.49; N70 2.38 -0.07 13.32; Si71 1.37 1.37 13.33; N103 0.33 0.97 14.81; H104 -0.02 0.02 14.62; H105 -0.48 1.59 14.87; O106 2.04 1.10 16.80; C107 2.85 1.78 16.14; O108 2.72 2.18 14.94; H109 0.90 0.97 15.72; H110 3.79 2.09 16.65", "saddle 2": "N58 -0.24 1.39 12.30; N66 2.19 2.68 12.53; N70 2.31 -0.05 13.36; Si71 1.26 1.39 13.31; N103 -0.65 0.20 14.89; H104 -0.43 -0.78 15.06; H105 -1.46 0.23 14.28; O106 -0.19 2.67 16.34; C107 0.96 2.47 16.01; O108 1.41 2.02 14.87; H109 -0.87 0.69 15.75; H110 1.80 2.66 16.70", "the path's end": "N58 -0.24 1.35 12.25; N66 2.23 2.70 12.60; N70 2.35 -0.02 13.31; Si71 1.27 1.38 13.17; N103 -1.80 -0.02 15.47; H104 -1.11 -0.61 15.00; H105 -2.25 -0.60 16.17; O106 0.84 1.51 16.95; C107 1.38 1.43 15.88; O108 0.73 1.66 14.73; H109 -1.25 0.66 15.99; H110 2.44 1.15 15.75"}, "run_times": ["search for the step's paths with the learned potential PET-MAD and D3(BJ) (110 atoms): 6,185 s on 16 vCPUs (AMD EPYC).", "first guesses at the step's saddles with the learned potential PET-MAD and D3(BJ) (110 atoms): 566 s on 16 vCPUs (AMD EPYC).", "searches for saddles and their ends with a learned potential, and not DFT, 3 runs (110 atoms): 37 to 269 s each on one shared H100.", "turning groups about their bonds, with no energies: 3 s on 4 vCPUs (Intel Xeon).", "relaxations with a learned potential, and not DFT, 2 runs (106 to 110 atoms): 37 to 39 s each on one shared H100.", "checks of the proposed structures with the learned potential PET-MAD and D3(BJ), 2 runs (110 atoms): 101 to 180 s each on 8 vCPUs (AMD EPYC, Intel Xeon).", "r²SCAN+rVV10 relaxation in VASP, with the learned potential PET-MAD choosing the steps, 10 runs (105 to 110 atoms): 198 to 763 s each on 32 vCPUs (AMD EPYC, Intel Xeon).", "r²SCAN+rVV10 single point in VASP, after a rough start in RPBE, 15 runs (105 to 110 atoms): 162 to 1,072 s each on 32 vCPUs (AMD EPYC, Intel Xeon).", "r²SCAN+rVV10 relaxation of a molecule in VASP, with the learned potential PET-MAD choosing the steps, 2 runs (4 to 5 atoms): 118 to 194 s each on 8 vCPUs (AMD EPYC, Intel Xeon).", "r²SCAN+rVV10 single point of a molecule in VASP, after a rough start in RPBE, 2 runs (4 to 5 atoms): 93 to 129 s each on 8 vCPUs (AMD EPYC, Intel Xeon).", "r²SCAN+rVV10 search for saddles and their ends in VASP, with the learned potential PET-MAD choosing the steps, 2 runs (110 atoms): 2,849 to 5,126 s each on 32 vCPUs (AMD EPYC, Intel Xeon).", "search for the lowest product with the learned potential PET-MAD and D3(BJ) (110 atoms): 363 s on 16 vCPUs (Intel Xeon).", "rev-vdW-DF2 single point in VASP, after a rough start in RPBE, 7 runs (105 to 110 atoms): 110 to 308 s each on 16 vCPUs (AMD EPYC, Intel Xeon).", "RPBE single point in VASP, after a rough start in RPBE, 7 runs (105 to 110 atoms): 100 to 251 s each on 16 vCPUs (AMD EPYC, Intel Xeon).", "HSE06-D3(BJ) single point in VASP, after a rough start in RPBE, 7 runs (105 to 110 atoms): 177 to 325 s each on 32 vCPUs (AMD EPYC).", "rev-vdW-DF2 single point of a molecule in VASP, after a rough start in RPBE, 2 runs (4 to 5 atoms): 39 to 52 s each on 8 vCPUs (AMD EPYC, Intel Xeon).", "RPBE single point of a molecule in VASP, after a rough start in RPBE, 2 runs (4 to 5 atoms): 16 to 28 s each on 8 vCPUs (AMD EPYC, Intel Xeon).", "HSE06-D3(BJ) single point of a molecule in VASP, after a rough start in RPBE, 2 runs (4 to 5 atoms): 29 to 42 s each on 8 vCPUs (AMD EPYC, Intel Xeon).", "r²SCAN+rVV10 force constants by finite differences in VASP, 6 runs (105 to 110 atoms): 2,098 to 5,608 s each on 32 vCPUs (AMD EPYC, Intel Xeon).", "r²SCAN+rVV10 force constants by finite differences in VASP, 2 runs (4 to 5 atoms): 486 to 828 s each on 8 vCPUs (AMD EPYC, Intel Xeon)."]}